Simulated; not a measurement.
{"formula": "C3H10Br3NSn", "space_group": "P2_1", "property": "refractive index and optical absorption", "method": {"name": "r²SCAN+rVV10 by independent particles, moved to HSE06's gap, without excitons, local fields, phonons or spin–orbit coupling", "program": "dft", "known_error": "In our tests on three crystals of molecules or rare-gas atoms the refractive index was 6 to 9% too high, partly because their relaxed cells are denser than the measured ones."}, "notes": ["The onsets rest on HSE06's gap, which is too narrow in such crystals, and leave out excitons, which lower a real edge and so take back much of that error, or reverse it. In our two tests, that gap lay 0.3 and 0.4 eV above the measured edge of absorption.", "If this is a halide perovskite, its gap with the coupling is far too narrow: in our tests by 0.5 eV with germanium, and in static cubic cells by 1.1 to 2.1 with tin and 1.5 with lead.", "Coordinates of k are in the reciprocal axes of the conventional cell.", "The remaining notes are on the crystal's structure and ground state.", "In a crystal of molecules, the gap in r²SCAN+rVV10 was typically 35 to 45% narrower than by G₀W₀ in our tests.", "With spin–orbit coupling a gap in r²SCAN+rVV10 is usually too narrow, so it needn't be nearer the real one than the gap without."], "caution": "Some of these results are doubtful; see the notes after them.", "structure": {"cell": {"a": 6.172, "b": 12.323, "c": 6.41, "beta": 95.9}, "sites": [["N", "2a", 0.0297, -0.0023, 0.0862], ["H", "2a", 0.0816, 0.5521, 0.6328], ["H", "2a", 0.0814, 0.9278, 0.7958], ["H", "2a", 0.0645, 0.1505, 0.9484], ["H", "2a", 0.1682, 0.5008, 0.2003], ["H", "2a", 0.1289, 0.9425, 0.17], ["H", "2a", 0.1384, 0.3707, 0.0792], ["H", "2a", 0.2516, 0.4539, 0.7749], ["H", "2a", 0.2455, 0.5907, 0.8674], ["H", "2a", 0.2187, 0.1316, 0.1981], ["H", "2a", 0.3029, 0.0681, 0.9683], ["Sn", "2a", 0.4278, 0.774, 0.4926], ["C", "2a", 0.0546, 0.4451, 0.1147], ["C", "2a", 0.1512, 0.5255, 0.787], ["C", "2a", 0.1646, 0.0944, 0.0479], ["Br", "2a", -0.0114, 0.7652, 0.4464], ["Br", "2a", 0.423, 0.7893, 0.0731], ["Br", "2a", 0.419, 0.9906, 0.5386]], "relaxed_in": "r²SCAN+rVV10", "starting_structure": "a measured one from the Crystallography Open Database"}, "values": {"refractive_index_at_long_wavelengths": 1.91, "electronic_permittivity": 3.65, "refractive_index_at_589_nm": 2.0, "refractive_index_at_589_nm_by_polarisation": {"at 22° from c": 1.97, "along b": 1.99, "at 16° from a": 2.04}, "birefringence_at_long_wavelengths": 0.049, "birefringence_at_589_nm": 0.071, "abbe_number": 12, "onset_of_direct_absorption_at_1_per_μm_eV": 3.24, "onset_above_band_gap_eV": 0.02, "onset_of_direct_absorption_at_10_per_μm_eV": 3.54, "direct_absorption_at_589_nm_per_μm": 0, "efficiency_of_an_ideal_solar_cell_0.5_μm_thick_by_direct_absorption_percent": 2.6}, "ground_state": {"method": "r²SCAN+rVV10", "program": "dft", "energy_above_hull_meV_per_atom": 67, "magnetic_order": "none"}, "notes_on_the_results": {"notes": ["Every transition is moved up by 0.41 eV, which makes the least direct gap 3.22 eV, as in HSE06. That is also its band gap.", "The transition across r²SCAN+rVV10's least direct gap, at the zone-boundary point k = (0.5, 0, −0.5), is allowed: its Kane energy 2|p|²/m is 2.18 eV, as a mean over polarisations. Another strong transition lies only 0.06 eV higher, and isn't counted.", "The polarisations' onsets lie close together: their spread, from where one reaches 1 per μm to where all do, is 0.06 eV.", "Up to 10 eV, the mean ε₂, smoothed by 0.1 eV, has peaks of 3.3 at 4.2 eV, 3.1 at 6.0 eV, 2.1 at 7.6 eV and 3.4 at 8.9 eV.", "Spin–orbit coupling, which is left out, narrows the least direct gap by 0.23 eV, and may move the onsets by as much.", "The remaining notes are on the crystal's structure and ground state.", "Its volume ends 7% smaller than in the measured structure from which it began. The calculation leaves out thermal and zero-point expansion."]}, "run_times": {"this_property": ["HSE06 single point with band energies (36 atoms, 18 k-points, bands at 5 k-points): 19 s on 16 vCPUs (AMD EPYC).", "r²SCAN+rVV10 single point with independent-particle optics (36 atoms, 48 k-points, 24-point k-mesh for the optics, 167 bands, k·p interpolation between the k-points): 47 s on 16 vCPUs (AMD EPYC).", "r²SCAN+rVV10 single point with independent-particle optics (36 atoms, 48 k-points, 1 k-point for the optics, 56 empty bands): 28 s on 16 vCPUs (Intel Xeon).", "Together these used 25 vCPU-minutes."]}}